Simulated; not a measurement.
{"formula": "BaMg6In2", "space_group": "P4/mmm", "property": "electric field gradients and quadrupole couplings", "method": {"name": "r²SCAN", "program": "dft", "known_error": "In our tests on 74 crystals, 83 quadrupole couplings of various elements lay typically 10% from the measured ones, and within 25% four times in five, though small ones can be far off."}, "notes": ["The gradients are for atoms at rest. Vzz is the tensor's principal value of largest size. A coupling is the size of eQVzz/h, for the isotope's tabulated quadrupole moment Q (Stone, IAEA, INDC(NDS)-0833, 2021). A site's number counts its element's sites in the structure's order.", "Spin–orbit coupling is left out, which can move the gradients at and beside In. In our tests it moved some heavy elements' by next to nothing, and Bi's in Bi₂Se₃ by over half."], "caution": "Some of these results are doubtful; see the notes after them.", "values": {"sites": {"Ba": {"Vzz_1e21_V_per_m2": 3.58, "asymmetry": 0.0, "isotope": "137Ba", "quadrupole_coupling_size_MHz": 20.4, "highest_NQR_line_MHz": 10.2}, "Mg1": {"Vzz_1e21_V_per_m2": -0.25, "asymmetry": 0.0, "isotope": "25Mg", "quadrupole_coupling_size_MHz": 1.2, "highest_NQR_line_MHz": 0.361}, "Mg2": {"Vzz_1e21_V_per_m2": 0.32, "asymmetry": 0.0, "isotope": "25Mg", "quadrupole_coupling_size_MHz": 1.55, "highest_NQR_line_MHz": 0.464}, "Mg3": {"Vzz_1e21_V_per_m2": -0.79, "asymmetry": 0.73, "isotope": "25Mg", "quadrupole_coupling_size_MHz": 3.8, "highest_NQR_line_MHz": 1.05}, "In": {"Vzz_1e21_V_per_m2": 7.3, "asymmetry": 0.0, "Vzz_axis": "along c (towards a neighbouring In)", "isotope": "115In", "quadrupole_coupling_size_MHz": 136, "highest_NQR_line_MHz": 22.7}}}, "structure": {"cell": {"a": 4.872, "c": 10.117}, "sites": [["Ba", "1a", 0, 0, 0], ["Mg", "1b", 0, 0, 0.5], ["Mg", "1d", 0.5, 0.5, 0.5], ["Mg", "4i", 0, 0.5, 0.3037], ["In", "2h", 0.5, 0.5, 0.1449]], "relaxed_in": "r²SCAN", "starting_structure": "a calculated one from the Alexandria database"}, "ground_state": {"method": "r²SCAN", "program": "dft", "energy_above_hull_meV_per_atom": 11, "magnetic_order": "none"}, "notes_on_the_results": {"notes": ["By Löwdin's projections, In's p orbital along the axis of Vzz holds 0.95 electrons, and the two across it 1.08 each on average. These counts move charge from anions to cations, so they compare only between sites with like neighbours, and to about 0.03 electron. In our tests an imbalance of under 0.2 electron followed the gradient poorly.", "At Ba, Mg1, Mg2 and Mg3, a coarser mesh of k-points may change the gradient by up to a quarter, or by 0.04 × 10²¹ V/m² where it is small."]}, "run_times": {"this_property": ["r²SCAN single point with electric field gradients (9 atoms, 1,620 k-points): 8 s on 16 vCPUs (AMD EPYC).", "r²SCAN single point with electric field gradients (9 atoms, 810 k-points): 17 s on 4 vCPUs (AMD EPYC).", "r²SCAN single point (9 atoms, 384 k-points): 14 s on 4 vCPUs (AMD EPYC).", "Together these used 4.2 vCPU-minutes."]}}